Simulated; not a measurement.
{"formula": "Y3RhGa5", "space_group": "P-62m", "property": "optical response and colour of a metal", "method": {"name": "r²SCAN", "program": "dft", "known_error": "In our tests on 21 metals, its reflectance near 633 nm missed the measured one by 4 percentage points in the median, but by 19 to 28 in copper, TiN and AuAl₂, and in an earlier test by 38 in VN."}, "notes": ["The spectrum is that of independent particles, without local fields or spin–orbit coupling. The free electrons' damping isn't calculated, but taken as 0.1 eV. The transitions between bands are smeared by 0.1 eV, and their lifetimes, which would smooth peaks and dips, are left out.", "A reflectance is a flat surface's at normal incidence, and the colour is that of its mirror reflection in daylight. They and ε are means over polarisations. The film is free-standing and has that mean ε, and the sunlight is AM1.5G. The sphere is far smaller than the wavelength, and a value for a range is a mean over photon energy. The dip is the lowest clear local minimum from 390 to 750 nm, and its place is only rough.", "The lowest plasmon is taken as the first energy at which ε₁ rises through zero with an ε₂ under 2, or under 5 if that zero is sharp. The strongest peak of energy loss can lie far higher. Over 8 eV ε₁ often grazes zero, so the plasmon can be many eV wide, and another zero could have counted. Its energy hasn't been tested against measurement."], "values": {"unscreened_plasma_energy_of_free_electrons_eV": 3.09, "least_unscreened_plasma_energy_over_polarisations_eV": 2.87, "polarisation_of_plasmon_and_onset": "across c", "lowest_plasmon_eV": 14.16, "interband_onset_eV": null, "reflectance_percent": {"450 nm": 54, "550 nm": 54, "633 nm": 53, "650 nm": 53}, "permittivity_at_633_nm": {"ε1": 8.1, "ε2": 24}, "dip_in_reflectance": {"wavelength_nm": 520, "reflectance_percent": 49}, "interband_ε2": {"0.5 eV": 45, "0.75 eV": 27, "1 eV": 30, "1.25 eV": 20, "1.5 eV": 17, "2 eV": 23, "3 eV": 17, "5 eV": 9.3}, "colour_CIELAB": {"L*": 78, "a*": 1, "b*": 0, "C*": 1}, "sunlight_absorbed_by_an_opaque_piece_percent": 48, "daylight_through_a_10_nm_film_percent": 20, "width_of_hyperbolic_range_eV": 0.0, "absorption_of_a_small_sphere_in_water_um2_per_um3": {"400 to 700 nm": 12, "700 to 1350 nm": 5.1}, "mean_interband_ε2_from_800_to_2500_nm": 26}, "structure": {"cell": {"a": 6.894, "c": 4.29}, "sites": [["Y", "3f", 0.4118, 0, 0], ["Rh", "1a", 0, 0, 0], ["Ga", "2d", "1/3", "2/3", 0.5], ["Ga", "3g", 0.7651, 0, 0.5]], "relaxed_in": "r²SCAN", "starting_structure": "a guess, made by putting other elements into another crystal's structure, and relaxing or resizing it with learned potentials"}, "ground_state": {"method": "r²SCAN", "program": "dft", "energy_above_hull_meV_per_atom": 0, "magnetic_order": "none"}, "notes_on_the_results": {"notes": ["The free electrons' plasma energy is 3.09 eV (3.2 across c and 2.9 along c). The plasmon is given for light polarised across c, where the crystal conducts best. That polarisation's ε₁ first rises through zero at 0.71 eV, but with an ε₂ of 32 that is too damped to count as a plasmon. The lowest zero that is sharp, or has little loss, is the plasmon at 14.16 eV.", "Up to 8 eV, the mean ε₂ of the transitions between bands has local peaks of 50 at 0.4 eV and 24 at 2.1 eV. For light polarised across c, the ε₂ of the transitions between bands is already over 1 at 0.3 eV, the lowest energy that is looked at, so no onset is given. A clear window, in which it stays under 1 just above the plasmon, is looked for only where the plasmon lies under 5 eV.", "At 633 nm, depending on the polarisation, it reflects 50% across c and 58% along c, a contrast of 8 points.", "Between 0.5 and 5 eV, a small sphere of it in water absorbs with its most prominent peak at 1.28 eV, where its cross-section for each volume is 6.4 μm² per μm³ and ε is 3.5 + 11i for the polarisation that absorbs most. By 5 eV that cross-section has risen further, to 58. The sphere's plasmon needs ε₁ near −3.5 and a small ε₂.", "From 3.97 eV to 5.00 eV, ε₁ is negative for one polarisation and positive for another, and that is the widest of several such stretches. But to count as hyperbolic it has to be larger in size than ε₂ in both, and no such range is 0.05 eV wide. Within that stretch it comes nearest at 4.25 eV, where ε is −3.9 + 12i across c and 3.3 + 10i along c."]}, "run_times": {"this_property": ["r²SCAN single point with independent-particle optics (9 atoms, 490 k-points, 130 bands, k·p interpolation between the k-points): 88 s on 4 vCPUs (AMD EPYC)."]}}